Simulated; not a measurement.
{"formula": "La6RhAu2C", "space_group": "P2_1/c", "property": "relaxed structure and formation energy", "method": {"name": "r²SCAN", "program": "our DFT code", "known_error": "On alloys and other crystals with few anions or none in our tests, it missed measured formation enthalpies by 0.05 eV per atom and volumes by 1.5% on average. Its competing phases and elements may have used any of our builds. Put on one zero, their energies agreed within 0.13 meV per atom in nine of ten, but about one magnetic run in fifty ended in another state."}, "notes": ["A learned potential took the relaxation's first steps, and DFT finished it. No distortion of lower symmetry was looked for, except any that an order of spins or orbitals brings, so the crystal may be unstable against one.", "The values with spin–orbit coupling rest on a further run, with no atom moved. All the others leave it out. In our tests on six compounds, our DFT code and VASP differed by 0.01 eV per atom on average in the coupling's effect on the formation energy.", "The hull is built from a list of measured and predicted phases of these elements, in the same method. Most of those were relaxed by a learned potential and then loosely by DFT, which in a few left the potential's cell as it was.", "In our tests the cohesive energies of 22 transition metals missed by 0.4 eV per atom on average, and a compound carries its elements' errors in proportion.", "The states at the Fermi level are averaged over about 0.1 eV.", "A label such as La1 counts that element's sites, in the structure's order.", "Our list of phases has no other structure of this formula, so none was compared."], "values": {"formation_energy_eV_per_atom": -0.579, "energy_above_hull_meV_per_atom": 45, "cohesive_energy_eV_per_atom": 4.93, "band_gap_eV": 0.0, "states_at_fermi_level_per_eV_per_atom": 0.94, "unenhanced_sommerfeld_coefficient_mJ_per_K2_per_mol_of_atoms": 2.21, "density_g_per_cm3": 7.77, "volume_Å3_per_atom": 28.67, "magnetic_order": "none", "formation_energy_with_spin_orbit_eV_per_atom": -0.593, "band_gap_with_spin_orbit_eV": 0.0, "states_at_fermi_level_with_spin_orbit_per_eV_per_atom": 0.9, "dimensions_of_bonding": 3, "is_polar": false, "nearest_neighbours_Å": {"La–C": 2.63, "La–Rh": 2.85, "La–Au": 3.12}, "neighbours": {"La1": "1 C at 2.63 Å, 1 Rh at 2.90 Å, 3 Au (1 at 3.12, 1 at 3.17 and 1 at 3.84 Å) and 10 La at 3.68 to 4.19 Å", "La2": "1 C at 2.66 Å, 1 Rh at 2.85 Å, 3 Au (1 at 3.13, 1 at 3.34 and 1 at 3.61 Å) and 10 La at 3.69 to 4.12 Å", "La3": "1 C at 2.66 Å, 1 Rh at 2.89 Å, 2 Au at 3.12 and 3.15 Å and 4 La at 3.68 to 3.81 Å", "Rh": "6 La (2 at 2.85, 2 at 2.89 and 2 at 2.90 Å) [octahedron]", "Au": "8 La at 3.12 to 3.84 Å", "C": "6 La (2 at 2.63 and 4 at 2.66 Å) [CLa₆ octahedron]"}, "lowest_mixture_of_other_formulas": [{"formula": "La5Au2C2", "space_group": "Pbam", "share_of_atoms": 0.45, "formation_energy_eV_per_atom": -0.554, "structure_is_by_analogy": true}, {"formula": "La5RhAu2", "space_group": "Pnma", "share_of_atoms": 0.3, "formation_energy_eV_per_atom": -0.709, "structure_is_by_analogy": true}, {"formula": "La7Rh3", "space_group": "P6_3mc", "share_of_atoms": 0.125, "formation_energy_eV_per_atom": -0.572, "structure_is_from": "the Materials Project"}, {"formula": "La3RhAu", "space_group": "Pnma", "share_of_atoms": 0.125, "formation_energy_eV_per_atom": -0.727, "structure_is_by_analogy": true}], "energy_above_that_mixture_meV_per_atom": 45}, "structure": {"cell": {"a": 7.081, "b": 7.677, "c": 12.7, "beta": 123.84}, "sites": [["La", "4e", 0.1363, 0.1817, 0.4368], ["La", "4e", 0.2718, 0.7018, 0.4439], ["La", "4e", 0.3793, 0.0314, 0.2615], ["Rh", "2a", 0, 0, 0], ["Au", "4e", 0.2146, 0.09, 0.7565], ["C", "2d", 0.5, 0, 0.5]], "relaxed_in": "r²SCAN", "before_relaxation": {"source": "a calculated one from the Alexandria database", "space_group": "P2_1/c", "cell": {"a": 7.045, "b": 7.745, "c": 12.68, "beta": 123.59}, "sites": [["La", "4e", 0.1349, 0.179, 0.4391], ["La", "4e", 0.2767, 0.7024, 0.4444], ["La", "4e", 0.3802, 0.0313, 0.2624], ["Rh", "2a", 0, 0, 0], ["Au", "4e", 0.2103, 0.0932, 0.756], ["C", "2d", 0.5, 0, 0.5]]}}, "notes_on_the_results": {"notes": ["The formation energy is relative to double hcp La, fcc Rh, fcc Au and graphite.", "No lower state came from starting with parallel or opposed spins."]}, "run_times": {"relaxation_and_ground_state": ["The learned potential PET-MAD, first guess at the structure, which DFT may not use (20 atoms): 12 s on 4 vCPUs (AMD EPYC).", "Our DFT code, r²SCAN single point, 23 runs (20 atoms): from 13 s (60 k-points, light settings) to 2.2 min (60 k-points, spin-polarised, light settings) on 16 vCPUs, summing to 20 min.", "Our DFT code, r²SCAN relaxation (20 atoms, 72 k-points, 7 steps): 83 s on 16 vCPUs (Intel Xeon).", "Our DFT code, r²SCAN single point with band energies (20 atoms, 90 k-points, bands at 149 k-points): 36 s on 16 vCPUs (AMD EPYC).", "Our DFT code, r²SCAN single point with density of states (20 atoms, 36 k-points, 288-point k-mesh for the density of states): 61 s on 16 vCPUs (Intel Xeon).", "Our DFT code, r²SCAN+SOC single point with density of states (20 atoms, 36 k-points, 288-point k-mesh for the density of states): 1.8 min on 16 vCPUs (AMD EPYC).", "Together these used 6.6 vCPU-hours."]}}